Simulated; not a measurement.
{"formula": "Sr2B2S5", "space_group": "P1", "property": "relaxed structure and formation energy", "method": {"name": "r²SCAN+rVV10", "program": "dft", "known_error": "On compounds with a large volume per atom in our tests, it missed measured formation enthalpies by 0.06 eV per atom and volumes by 1.7% on average. Its competing phases and elements may have used any of our builds. Put on one zero, their energies agreed within 0.13 meV per atom in nine of ten, but about one magnetic run in fifty ended in another state."}, "notes": ["A learned potential took the relaxation's first steps, and DFT finished it. No distortion of lower symmetry was looked for, except any that an order of spins or orbitals brings, so the crystal may be unstable against one.", "The hull is built from a list of measured and predicted phases of these elements, in the same method. Most of those were relaxed by a learned potential and then loosely by DFT, which in a few left the potential's cell as it was.", "A label such as Sr1 counts that element's sites, in the structure's order.", "Our list of phases has no other structure of this formula, so none was compared.", "The gap in r²SCAN+rVV10 is typically 20 to 30% too narrow, by our tests."], "structure": {"cell": {"a": 5.571, "b": 6.089, "c": 7.949, "alpha": 100.59, "beta": 106.74, "gamma": 113.4}, "sites": [["Sr", "1a", 0, 0, 0], ["Sr", "1a", 0.3558, 0.8007, 0.4307], ["B", "1a", 0.2128, 0.2669, 0.5973], ["B", "1a", 0.2888, 0.6614, 0.9748], ["S", "1a", -0.0006, 0.9701, 0.6177], ["S", "1a", -0.029, 0.4783, 0.0048], ["S", "1a", 0.3414, 0.2895, 0.4144], ["S", "1a", 0.3698, 0.5913, 0.7661], ["S", "1a", 0.5559, 0.971, 0.1396]], "relaxed_in": "r²SCAN+rVV10", "before_relaxation": {"source": "a calculated one from the Alexandria database", "space_group": "P1", "cell": {"a": 5.72, "b": 6.092, "c": 7.993, "alpha": 101.06, "beta": 104.96, "gamma": 111.87}, "sites": [["Sr", "1a", 0, 0, 0], ["Sr", "1a", 0.3809, 0.8155, 0.4318], ["B", "1a", 0.2144, 0.2709, 0.5989], ["B", "1a", 0.3099, 0.6735, 0.9786], ["S", "1a", 0.0028, 0.9807, 0.6196], ["S", "1a", 0.0149, 0.5017, 0.0244], ["S", "1a", 0.3239, 0.2888, 0.4074], ["S", "1a", 0.3913, 0.5902, 0.7716], ["S", "1a", 0.5528, 0.9835, 0.1286]]}}, "values": {"formation_energy_eV_per_atom": -1.349, "energy_above_hull_meV_per_atom": 80, "cohesive_energy_eV_per_atom": 4.89, "band_gap_eV": 2.93, "gap_is_direct": false, "least_direct_gap_eV": 3.0, "density_g_per_cm3": 2.66, "volume_Å3_per_atom": 24.77, "magnetic_order": "none", "dimensions_of_bonding": 3, "is_polar": true, "nearest_neighbours_Å": {"B–S": 1.79, "Sr–S": 2.95}, "neighbours": {"Sr1": "7 S at 2.95 to 3.12 Å", "Sr2": "7 S at 3.02 to 3.16 Å", "B1 and B2": "3 S at 1.79 to 1.86 Å", "S1, S2, S3 and S5": "1 B at 1.79 to 1.80 Å and 3 Sr at 2.95 to 3.16 Å", "S4": "2 B at 1.86 Å (124° apart) and 2 Sr at 3.09 and 3.15 Å"}, "shortest_distances_of_other_pairs_Å": {"Sr–B": 3.09}, "lowest_mixture_of_other_formulas": [{"formula": "Sr3B2S6", "space_group": "C2/c", "share_of_atoms": 0.611, "formation_energy_eV_per_atom": -1.627, "structure_is_from": "the Materials Project"}, {"formula": "SrB2S4", "space_group": "P2_1/c", "share_of_atoms": 0.389, "formation_energy_eV_per_atom": -1.119, "structure_is_from": "the Materials Project"}], "energy_above_that_mixture_meV_per_atom": 80}, "notes_on_the_results": {"notes": ["Through its 7 S, Sr1 shares a face with 1 Sr, edges with 2 Sr and 2 B, and corners with 6 Sr and 4 B. Through its 7 S, Sr2 shares a face with 1 Sr, edges with 2 Sr and 3 B, and corners with 6 Sr and 2 B. Through its 3 S, B1 shares edges with 2 Sr, and corners with 4 Sr and 1 B (B–S–B 124°). Through its 3 S, B2 shares edges with 3 Sr, and corners with 2 Sr and 1 B (B–S–B 124°).", "The formation energy is relative to fcc Sr (ferromagnetic in r²SCAN+rVV10, unlike the real metal; the moments lower that metal by about 8 meV per Sr atom), α-rhombohedral B and orthorhombic S₈.", "No moments survive from a start with parallel spins.", "The band gap is indirect, from a point near k = (0.19, −0.04, 0.04) to the zone-boundary point k = (0, 0, 0.5). The least direct gap lies at a point near k = (0.15, 0.02, −0.01). Here k is in the reciprocal axes of the conventional cell."]}, "run_times": {"relaxation_and_ground_state": ["The learned potential PET-MAD, first guess at the structure, which DFT may not use (9 atoms): 18 s on 4 vCPUs (AMD EPYC).", "r²SCAN+rVV10 single point (9 atoms, 48 k-points, spin-polarised): 22 s on 4 vCPUs (AMD EPYC).", "r²SCAN+rVV10 single point (9 atoms, 168 k-points): 14 s on 16 vCPUs (AMD EPYC).", "r²SCAN+rVV10 relaxation (9 atoms, 48 k-points, 8 steps): 9 s on 16 vCPUs (AMD EPYC).", "r²SCAN+rVV10 single point with band energies, 3 runs (9 atoms, 48 k-points): from 7 s (bands at 60 k-points) to 13 s (bands at 190 k-points) on 16 vCPUs (AMD EPYC), summing to 29 s.", "Together these used 17 vCPU-minutes."]}}